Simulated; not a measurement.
{"formula": "BaAl4O7", "space_group": "Pmn2_1", "property": "surface energy and band edges", "of": {"face": "(0 1 0)", "termination": "Ba (out of BaAl2), with 2 O at 1.61 Å, 2 Al (out of BaAl2) at 1.83 Å and O at 1.96 Å beneath it as cut"}, "method": {"name": "r²SCAN on a slab", "program": "dft"}, "notes": ["The cut isn't flat, but goes round some atoms.", "The cut breaks 6.4 Al–O (1.80 Å) and 6.4 Ba–O (2.80 Å) bonds per nm², besides 12.7 Ba–O (3.44 to 3.51 Å) contacts, for the two new faces together.", "The slab is bare and stoichiometric. A learned potential (PET-OMat) chose its cut and starting positions, from which r²SCAN relaxed it, with its middle held.", "The remaining notes are on the crystal's structure and ground state.", "The gap in r²SCAN is typically 20 to 30% too narrow, by our tests."], "caution": "Some of these results are doubtful; see the notes after them.", "values": {"surface_energy_J_per_m2": null, "ionisation_energy_eV": null, "electron_affinity_eV": null}, "structure": {"cell": {"a": 12.823, "b": 5.151, "c": 4.902}, "sites": [["Ba", "2a", 0, 0.1774, 0], ["Al", "4b", 0.1188, 0.6794, 0.4802], ["Al", "4b", 0.2495, 0.1781, 0.4708], ["O", "2a", 0, 0.7966, 0.3668], ["O", "4b", 0.1324, 0.735, 0.8288], ["O", "4b", 0.1365, 0.3515, 0.4076], ["O", "4b", 0.2232, 0.8641, 0.3259]], "relaxed_in": "r²SCAN", "starting_structure": "a calculated one from the Alexandria database", "slab": {"atoms": 72, "thickness_A": 15.5, "surface_cell": {"a": 4.9, "b": 12.82, "gamma": 90.0}}}, "ground_state": {"method": "r²SCAN", "program": "dft", "energy_above_hull_meV_per_atom": 38, "magnetic_order": "none"}, "notes_on_the_results": {"notes": ["More than 3.5 Å below the face, neighbouring atoms move 0.5 Å against each other as the slab relaxes, so it may no longer be a piece of this crystal. So its figures are unreliable, and none is given as a value.", "The remaining notes are on the crystal's structure and ground state.", "Another structure of this formula, one built by analogy with a form of SrAl₄O₇, in space group C2/c, lies 21 meV per atom below the crystal."], "on_the_method": {"known_error": "None applies, since it gives no value."}}, "run_times": {"this_property": ["The learned potential PET-OMat, first guess at the structure, which DFT may not use (24 atoms): 15 s on 4 vCPUs (AMD EPYC).", "The learned potential PET-OMat, screening and relaxations of candidate slabs, 4 runs (at most 128 atoms): from 1.9 min (1 face) to 17 min (13 faces) on 16 vCPUs (AMD EPYC), summing to 28 min.", "r²SCAN single point, 14 runs: from 11 s (24 atoms, 20 k-points, cell with vacuum) to 3.3 min (120 atoms, 40 k-points, cell with vacuum) on 16 vCPUs (AMD EPYC), summing to 11 min.", "r²SCAN single point, 8 runs: from 12 s (24 atoms, 9 k-points, cell with vacuum) to 33 s (48 atoms, 24 k-points) on 4 vCPUs (AMD EPYC), summing to 3.1 min.", "r²SCAN relaxation in a fixed cell, 10 runs (cell with vacuum): from 13 s (24 atoms, 16 k-points, 5 steps) to 97 s (120 atoms, 8 k-points, 8 steps) on 16 vCPUs (AMD EPYC), summing to 8.1 min.", "r²SCAN single point with band energies, 5 runs (cell with vacuum): from 48 s (72 atoms, 10 k-points, bands at 18 k-points) to 2.2 min (120 atoms, 10 k-points, bands at 18 k-points) on 16 vCPUs (AMD EPYC), summing to 6.6 min.", "r²SCAN single point with band energies, 2 runs (24 atoms, bands at 1 k-point): 12 s (18 k-points) and 16 s (30 k-points) on 4 vCPUs (AMD EPYC).", "HSE06 single point, 4 runs: from 12 s (24 atoms, 18 k-points) to 69 s (48 atoms, 6 k-points, cell with vacuum) on 16 vCPUs (AMD EPYC), summing to 2.4 min.", "Together these used 15 vCPU-hours.", "These runs were for 6 cuts of its faces together."]}}